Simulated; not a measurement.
{"material": "amorphous Ta₀.₉Ga₀.₁O₂.₄ on monolayer WSe₂", "family": "amorphous insulators on monolayer channels", "design": {"channel": "WSe2", "host": "Ta", "guest": "Ga", "share": 0.1, "nitrogen": 0}, "what": "one periodic stack of amorphous Ta₀.₉Ga₀.₁O₂.₄ and monolayer WSe₂, with two interfaces", "formula": "Ga3Ta31W12H8O86Se24", "method": "A stack is periodic, with one perfect trigonal prismatic sheet of 12 formula units between the two faces of a film of the insulator. The film was melted and quenched alone by the learned potential PET-MAD, with every mass set to 25 u, and four hydrogens on each face, which extra anions balance (two H₂O in an oxide). Restraints kept it within 21 Å, the anions apart, and each hydrogen on an anion near its face. That potential, with D3's dispersion, laid the sheet on the film and set the stack's height. Then r²SCAN+rVV10 relaxed its atoms for up to about eight steps at Γ, and r²SCAN at one other k-point lined up the sheet and the film's middle by the potentials at their atoms. The insulator's edges are medians over 6 cells of the glass alone, which PET-MAD quenched and r²SCAN relaxed. They are from PBE0 with 1/ε∞ of exact exchange, in one snapshot of PET-MAD's zero-point and 300 K vibrations. The sheet is cut from the 2H crystal, as r²SCAN+rVV10 relaxes that. Its edges are the free sheet's in HSE06, each moved as spin–orbit coupling moves r²SCAN's. The code is our DFT code, but for the crystal, the spin–orbit shifts and the glass's ε∞, which are VASP's.", "check_against_measurements": {"summary": "This method failed its check, against 20 barriers for holes by photoemission on MoS₂ and WS₂ of one or more layers. A change of insulator was 1.31 eV off (root mean square), where 0.5 was allowed and predicting no change gives 1.28. The values were 1.0 eV off, and the worst, one each of TiO₂ and ZnO, 2.5 eV. Three changes of channel on silica were 0.95 eV off, against 0.57. Six conduction edges by internal photoemission were from 0.4 eV too low to 1.4 eV too high. These figures are from before hydrogen was tethered to the anions in the melt. The channel's gap, which the barrier for electrons subtracts, is unchecked, as are the density, the permittivity and the bonds.", "properties": {}}, "caveats": ["The barriers rest on the dipoles of the film's faces, which the potential and the assumed amount of hydrogen set, and the standard errors leave that out. The potential feels no long-range field, and nothing keeps a film unpolarised. So a stack's barriers are for the film's middle, between faces whose own can differ by 2 eV. An insulator that is grown on a sheet may meet it quite differently, and its screening of the sheet's gap isn't included.", "A stack has a gap if r²SCAN gives it over 0.3 eV at its one k-point. The others are averaged in, and the mean is unsound if they are the majority.", "By our own rule, a cell is partly crystallised if its cations' strongest Bragg peak is over half a perfect crystal's. Glassy ones have 0.15 to 0.4 of it, and some lie between.", "The hybrid's gaps of these glasses can miss those of real films by about 2 eV either way. Silica's is 9.9 eV against a measured 8.9 (Afanas'ev and Stesmans, 2000).", "The quick quench leaves defects in some films, such as molecules of water, or silicon with under four anions."], "this_stack": {"electron_barrier_ev": -0.191, "hole_barrier_ev": 4.086, "r2scan_gap_at_one_k_point_ev": 1.292}, "mean_of_all_stacks": {"electron_barrier_ev": 0.244, "hole_barrier_ev": 3.649, "percent_with_a_gap": 100.0}, "partly_crystallised": false, "strongest_bragg_peak_of_the_cations": 0.216, "closest_pair_across_without_hydrogen": {"atoms": "Se–O", "angstrom": 3.02}, "hydrogens_on_no_anion": 0, "oxygens_with_two_or_more_hydrogens": 2, "quench_ps": 13.8, "structure_from_learned_potential": {"lattice_angstrom": [[11.424, 0.0, 0.0], [-5.712, 9.894, 0.0], [0.0, 0.0, 24.634]], "sites_fractional": [["W", 0.1589, 0.632, 0.0647], ["Se", 0.8265, 0.2993, 0.9971], ["Se", 0.8253, 0.2987, 0.1322], ["W", 0.3256, 0.9648, 0.0639], ["Se", 0.9924, 0.6312, 0.9969], ["Se", 0.9923, 0.6326, 0.1323], ["W", 0.159, 0.1321, 0.0649], ["Se", 0.8249, 0.7984, 0.9974], ["Se", 0.8271, 0.7998, 0.1323], ["W", 0.3263, 0.4664, 0.065], ["Se", 0.9923, 0.132, 0.9974], ["Se", 0.9925, 0.1321, 0.1323], ["W", 0.4928, 0.7997, 0.0649], ["Se", 0.1595, 0.4655, 0.9974], ["Se", 0.1593, 0.466, 0.1324], ["W", 0.493, 0.2991, 0.0649], ["Se", 0.159, 0.9663, 0.997], ["Se", 0.1579, 0.9632, 0.1305], ["W", 0.6597, 0.6326, 0.0654], ["Se", 0.3262, 0.299, 0.9979], ["Se", 0.3258, 0.2987, 0.1323], ["W", 0.8255, 0.9655, 0.0647], ["Se", 0.4938, 0.6334, 0.9981], ["Se", 0.4926, 0.633, 0.1327], ["W", 0.6594, 0.1322, 0.0643], ["Se", 0.3258, 0.7979, 0.9968], ["Se", 0.3253, 0.7993, 0.1321], ["W", 0.826, 0.4656, 0.0649], ["Se", 0.4925, 0.1325, 0.997], ["Se", 0.4918, 0.1311, 0.1313], ["W", 0.9917, 0.7975, 0.064], ["Se", 0.6596, 0.4662, 0.9976], ["Se", 0.6593, 0.4652, 0.1327], ["W", 0.9926, 0.2993, 0.0649], ["Se", 0.6598, 0.9655, 0.997], ["Se", 0.6595, 0.9665, 0.1323], ["O", 0.9698, 0.4449, 0.3058], ["O", 0.539, 0.3992, 0.8654], ["O", 0.623, 0.2186, 0.8732], ["Ta", 0.0767, 0.2509, 0.791], ["O", 0.5743, 0.9412, 0.6981], ["Ta", 0.5805, 0.9726, 0.5408], ["Ta", 0.3104, 0.0017, 0.4878], ["O", 0.6353, 0.7023, 0.4703], ["O", 0.2462, 0.8278, 0.6825], ["Ta", 0.0538, 0.2286, 0.451], ["O", 0.7193, 0.0976, 0.5895], ["O", 0.0187, 0.7198, 0.6228], ["O", 0.5386, 0.228, 0.7784], ["Ta", 0.1443, 0.9659, 0.292], ["O", 0.4005, 0.9698, 0.7606], ["Ta", 0.433, 0.9651, 0.675], ["O", 0.3412, 0.4731, 0.8966], ["O", 0.0905, 0.5323, 0.4572], ["O", 0.0014, 0.7205, 0.3746], ["O", 0.9777, 0.5967, 0.7327], ["Ta", 0.9763, 0.7613, 0.5497], ["O", 0.8593, 0.7302, 0.7954], ["O", 0.9142, 0.8274, 0.488], ["Ta", 0.8832, 0.2476, 0.6186], ["O", 0.8734, 0.3637, 0.5642], ["O", 0.2494, 0.2985, 0.4347], ["O", 0.524, 0.2552, 0.4024], ["Ta", 0.8772, 0.2926, 0.3502], ["O", 0.0375, 0.3793, 0.7647], ["O", 0.8048, 0.35, 0.7902], ["Ta", 0.9874, 0.708, 0.8404], ["O", 0.7444, 0.3672, 0.6862], ["O", 0.1421, 0.672, 0.8504], ["Ta", 0.2773, 0.7999, 0.8044], ["O", 0.5343, 0.6277, 0.5774], ["O", 0.338, 0.7015, 0.7607], ["Ta", 0.7904, 0.8661, 0.4584], ["O", 0.2719, 0.4268, 0.7835], ["O", 0.2719, 0.4748, 0.6781], ["Ta", 0.7524, 0.0109, 0.7337], ["Ta", 0.4581, 0.6221, 0.5045], ["Ta", 0.3957, 0.4204, 0.841], ["O", 0.7006, 0.8369, 0.765], ["O", 0.2888, 0.4697, 0.5164], ["Ga", 0.8371, 0.7126, 0.3484], ["Ta", 0.2377, 0.6691, 0.4217], ["O", 0.8421, 0.3535, 0.4158], ["O", 0.5463, 0.6339, 0.6934], ["O", 0.4653, 0.7841, 0.5274], ["O", 0.8204, 0.194, 0.696], ["O", 0.3944, 0.9193, 0.8593], ["O", 0.2075, 0.0768, 0.2365], ["Ga", 0.264, 0.1865, 0.3856], ["O", 0.4526, 0.9414, 0.6018], ["Ta", 0.2646, 0.2969, 0.6669], ["O", 0.1162, 0.0968, 0.3415], ["O", 0.3729, 0.1801, 0.519], ["Ta", 0.3048, 0.3023, 0.5218], ["O", 0.4041, 0.3406, 0.7155], ["O", 0.01, 0.1915, 0.6147], ["O", 0.1215, 0.7922, 0.2675], ["O", 0.6604, 0.0455, 0.7987], ["O", 0.7867, 0.8349, 0.3805], ["Ta", 0.021, 0.638, 0.3125], ["Ta", 0.5043, 0.1793, 0.3272], ["O", 0.583, 0.4286, 0.6395], ["O", 0.019, 0.8284, 0.8899], ["O", 0.5052, 0.0472, 0.4969], ["O", 0.9532, 0.2808, 0.4912], ["Ta", 0.5304, 0.0785, 0.8201], ["O", 0.7844, 0.6503, 0.5741], ["O", 0.3853, 0.6457, 0.4329], ["O", 0.7283, 0.4145, 0.4896], ["Ta", 0.0612, 0.767, 0.6941], ["O", 0.2901, 0.839, 0.4493], ["O", 0.0378, 0.3055, 0.3847], ["O", 0.4949, 0.2122, 0.2524], ["Ta", 0.0094, 0.0248, 0.6458], ["O", 0.5151, 0.5844, 0.7953], ["O", 0.5292, 0.0035, 0.3335], ["O", 0.1318, 0.8242, 0.7807], ["O", 0.4876, 0.4461, 0.483], ["Ga", 0.9209, 0.0112, 0.3452], ["Ta", 0.9079, 0.4285, 0.4913], ["O", 0.9423, 0.8845, 0.301], ["O", 0.9384, 0.0521, 0.427], ["O", 0.1675, 0.896, 0.5345], ["O", 0.1993, 0.6648, 0.3488], ["O", 0.8351, 0.1085, 0.33], ["O", 0.4799, 0.1476, 0.6744], ["O", 0.3354, 0.3504, 0.5954], ["O", 0.7203, 0.9628, 0.4978], ["Ta", 0.9126, 0.4072, 0.7235], ["Ta", 0.6511, 0.6081, 0.6248], ["Ta", 0.7029, 0.6751, 0.7548], ["O", 0.8333, 0.972, 0.6758], ["Ta", 0.5717, 0.3246, 0.7057], ["Ta", 0.6132, 0.4227, 0.4398], ["O", 0.2431, 0.2235, 0.8268], ["O", 0.837, 0.5379, 0.8666], ["O", 0.9599, 0.9129, 0.5887], ["Ta", 0.3832, 0.5731, 0.735], ["O", 0.6598, 0.4768, 0.7647], ["O", 0.3986, 0.2911, 0.3329], ["O", 0.1132, 0.2039, 0.7161], ["O", 0.2449, 0.0477, 0.4293], ["O", 0.3201, 0.0272, 0.3287], ["O", 0.9079, 0.0953, 0.7841], ["O", 0.8489, 0.6052, 0.293], ["O", 0.0306, 0.9106, 0.7], ["O", 0.7058, 0.5596, 0.3922], ["O", 0.9967, 0.4177, 0.6561], ["O", 0.058, 0.279, 0.8661], ["O", 0.6924, 0.2464, 0.3247], ["O", 0.8231, 0.9277, 0.8879], ["O", 0.1205, 0.1802, 0.5181], ["O", 0.2032, 0.1189, 0.6395], ["Ta", 0.6905, 0.3865, 0.8329], ["O", 0.7839, 0.6873, 0.6862], ["O", 0.9698, 0.6146, 0.5149], ["H", 0.3525, 0.2883, 0.2996], ["H", 0.4033, 0.1739, 0.2375], ["H", 0.4553, 0.9117, 0.3309], ["H", 0.6188, 0.0128, 0.3291], ["H", 0.8356, 0.9799, 0.8555], ["H", 0.2139, 0.1576, 0.8557], ["H", 0.1247, 0.3421, 0.8913], ["H", 0.8897, 0.8995, 0.8857]]}, "structure_after_r2scan": {"lattice_angstrom": [[11.424, 0.0, 0.0], [-5.712, 9.894, 0.0], [0.0, 0.0, 24.634]], "sites_fractional": [["W", 0.1775, 0.5747, 0.0661], ["Se", 0.8437, 0.2407, 0.998], ["Se", 0.8442, 0.2411, 0.1341], ["W", 0.3444, 0.907, 0.0658], ["Se", 0.0112, 0.5743, 0.9979], ["Se", 0.0109, 0.5749, 0.1338], ["W", 0.1778, 0.0742, 0.0655], ["Se", 0.8433, 0.7405, 0.9981], ["Se", 0.8455, 0.7418, 0.134], ["W", 0.3452, 0.4084, 0.0656], ["Se", 0.0105, 0.0739, 0.9978], ["Se", 0.0109, 0.0736, 0.1334], ["W", 0.511, 0.741, 0.0664], ["Se", 0.1761, 0.4068, 0.999], ["Se", 0.1776, 0.4072, 0.1335], ["W", 0.5115, 0.2413, 0.0655], ["Se", 0.1789, 0.9075, 0.9979], ["Se", 0.1776, 0.9073, 0.1331], ["W", 0.6784, 0.5747, 0.0665], ["Se", 0.3447, 0.2416, 0.9974], ["Se", 0.3447, 0.2413, 0.1329], ["W", 0.844, 0.9074, 0.0657], ["Se", 0.5133, 0.5758, 0.9987], ["Se", 0.5111, 0.574, 0.1342], ["W", 0.6777, 0.0745, 0.0661], ["Se", 0.3447, 0.7405, 0.998], ["Se", 0.3441, 0.7409, 0.134], ["W", 0.8446, 0.4076, 0.066], ["Se", 0.511, 0.0737, 0.9981], ["Se", 0.5106, 0.0742, 0.1336], ["W", 0.0109, 0.741, 0.0655], ["Se", 0.6786, 0.4088, 0.9982], ["Se", 0.6778, 0.4071, 0.1338], ["W", 0.0097, 0.2398, 0.0661], ["Se", 0.6767, 0.9077, 0.9983], ["Se", 0.6782, 0.908, 0.134], ["O", 0.962, 0.4546, 0.3049], ["O", 0.5365, 0.4176, 0.864], ["O", 0.6251, 0.2385, 0.8735], ["Ta", 0.0734, 0.268, 0.7925], ["O", 0.5724, 0.9614, 0.6972], ["Ta", 0.5749, 0.9925, 0.5399], ["Ta", 0.3029, 0.0192, 0.4856], ["O", 0.6302, 0.7182, 0.4721], ["O", 0.243, 0.8491, 0.6809], ["Ta", 0.0473, 0.2443, 0.4506], ["O", 0.7185, 0.1175, 0.5875], ["O", 0.0158, 0.7402, 0.6216], ["O", 0.5383, 0.2484, 0.7791], ["Ta", 0.1374, 0.9772, 0.2911], ["O", 0.3998, 0.9898, 0.76], ["Ta", 0.4309, 0.9865, 0.6753], ["O", 0.3457, 0.5022, 0.8963], ["O", 0.087, 0.5476, 0.4601], ["O", 0.9917, 0.7262, 0.3773], ["O", 0.9785, 0.6156, 0.7316], ["Ta", 0.9705, 0.7792, 0.5489], ["O", 0.8618, 0.7502, 0.7915], ["O", 0.9082, 0.8459, 0.4878], ["Ta", 0.8807, 0.2658, 0.6186], ["O", 0.8721, 0.3858, 0.5646], ["O", 0.2435, 0.3149, 0.4341], ["O", 0.513, 0.2699, 0.4019], ["Ta", 0.8693, 0.3052, 0.3501], ["O", 0.0351, 0.396, 0.7642], ["O", 0.8024, 0.372, 0.7893], ["Ta", 0.9867, 0.7294, 0.84], ["O", 0.744, 0.3876, 0.6848], ["O", 0.1379, 0.6908, 0.8488], ["Ta", 0.275, 0.8192, 0.8039], ["O", 0.5275, 0.6428, 0.5781], ["O", 0.3343, 0.7195, 0.7598], ["Ta", 0.783, 0.8827, 0.4577], ["O", 0.2691, 0.4437, 0.7829], ["O", 0.2696, 0.4919, 0.6777], ["Ta", 0.7493, 0.0288, 0.7342], ["Ta", 0.4528, 0.6404, 0.5053], ["Ta", 0.3924, 0.4407, 0.8417], ["O", 0.6972, 0.856, 0.7642], ["O", 0.2838, 0.4869, 0.5177], ["Ga", 0.8304, 0.7248, 0.3507], ["Ta", 0.2298, 0.6843, 0.4224], ["O", 0.839, 0.3711, 0.4157], ["O", 0.5442, 0.6519, 0.6931], ["O", 0.4603, 0.8028, 0.5288], ["O", 0.8175, 0.2132, 0.6956], ["O", 0.3909, 0.9388, 0.8586], ["O", 0.1899, 0.075, 0.2326], ["Ga", 0.2577, 0.2054, 0.3834], ["O", 0.4514, 0.9656, 0.6015], ["Ta", 0.2616, 0.3145, 0.6674], ["O", 0.1117, 0.1157, 0.3386], ["O", 0.3702, 0.1993, 0.5165], ["Ta", 0.2997, 0.3194, 0.5215], ["O", 0.4012, 0.3559, 0.7155], ["O", 0.0088, 0.2113, 0.6147], ["O", 0.1121, 0.8017, 0.2698], ["O", 0.6584, 0.0667, 0.7978], ["O", 0.7765, 0.8471, 0.381], ["Ta", 0.0107, 0.6468, 0.3137], ["Ta", 0.4973, 0.1956, 0.3253], ["O", 0.5794, 0.4461, 0.6397], ["O", 0.0223, 0.854, 0.8877], ["O", 0.4982, 0.0644, 0.4954], ["O", 0.9454, 0.2946, 0.4912], ["Ta", 0.528, 0.098, 0.8209], ["O", 0.7796, 0.6691, 0.5738], ["O", 0.3788, 0.6631, 0.4345], ["O", 0.7188, 0.4243, 0.4902], ["Ta", 0.0583, 0.7861, 0.6935], ["O", 0.2826, 0.8564, 0.4478], ["O", 0.0324, 0.3214, 0.3848], ["O", 0.494, 0.2272, 0.2508], ["Ta", 0.006, 0.043, 0.6452], ["O", 0.5117, 0.6025, 0.794], ["O", 0.5206, 0.0169, 0.3308], ["O", 0.1315, 0.8454, 0.7793], ["O", 0.4811, 0.4641, 0.4836], ["Ga", 0.9166, 0.0261, 0.3449], ["Ta", 0.9013, 0.4445, 0.4915], ["O", 0.9357, 0.8947, 0.3045], ["O", 0.9341, 0.0673, 0.426], ["O", 0.1616, 0.9156, 0.5332], ["O", 0.1882, 0.6716, 0.3499], ["O", 0.8292, 0.1223, 0.3307], ["O", 0.4802, 0.169, 0.6749], ["O", 0.3322, 0.3649, 0.5953], ["O", 0.7128, 0.9814, 0.4953], ["Ta", 0.9112, 0.4256, 0.7232], ["Ta", 0.6464, 0.6252, 0.6251], ["Ta", 0.7011, 0.6935, 0.7547], ["O", 0.8305, 0.9927, 0.6752], ["Ta", 0.5729, 0.346, 0.7068], ["Ta", 0.6038, 0.4347, 0.4408], ["O", 0.2368, 0.2419, 0.8295], ["O", 0.8349, 0.5603, 0.8664], ["O", 0.954, 0.9313, 0.5881], ["Ta", 0.38, 0.5911, 0.7349], ["O", 0.6583, 0.4967, 0.7643], ["O", 0.3937, 0.3093, 0.3308], ["O", 0.112, 0.2227, 0.7168], ["O", 0.235, 0.0647, 0.4278], ["O", 0.3144, 0.0438, 0.3272], ["O", 0.9065, 0.1115, 0.783], ["O", 0.8382, 0.6147, 0.2957], ["O", 0.0268, 0.929, 0.6994], ["O", 0.6986, 0.5731, 0.3945], ["O", 0.995, 0.4362, 0.6554], ["O", 0.0474, 0.2961, 0.8657], ["O", 0.6851, 0.2602, 0.3268], ["O", 0.7842, 0.8825, 0.8824], ["O", 0.1158, 0.1969, 0.5178], ["O", 0.1993, 0.1358, 0.6393], ["Ta", 0.6893, 0.4058, 0.8349], ["O", 0.7812, 0.707, 0.6855], ["O", 0.9606, 0.6328, 0.5129], ["H", 0.352, 0.314, 0.2973], ["H", 0.4106, 0.196, 0.2301], ["H", 0.4477, 0.9288, 0.3202], ["H", 0.6103, 0.0284, 0.324], ["H", 0.7999, 0.9547, 0.8579], ["H", 0.2066, 0.1814, 0.8604], ["H", 0.0922, 0.3465, 0.8981], ["H", 0.873, 0.8944, 0.8892]]}, "definitions": "The barrier for holes is the channel's valence edge less the insulator's, and that for electrons is the insulator's conduction edge less the channel's. By our own rule, the glass's valence edge passes over one filled level for every 20 anions, which in oxides usually puts it 0.2 to 0.7 eV under the highest, and with nitrogen can put it further. Its conduction edge passes over up to as many empty levels that are spread over fewer than ten atoms.", "run_times": ["r²SCAN and HSE06 on the channel in our DFT code, 2 runs (3 to 12 atoms): 24 to 45 s each on 16 vCPUs (AMD EPYC, Intel Xeon).", "melt, quench and vibrations of the glass with PET-MAD, 6 runs (102 atoms): 1,835 to 2,426 s each on 4 vCPUs (AMD EPYC).", "r²SCAN relaxation of the glass in our DFT code, 6 runs (102 atoms): 229 to 603 s each on 16 vCPUs (AMD EPYC).", "levels of the glass in our DFT code, once with HSE06 and twice with dielectric-dependent PBE0, 6 runs (102 atoms): 253 to 460 s each on 16 vCPUs (AMD EPYC, Intel Xeon).", "melt and quench of the film with PET-MAD, 16 runs (128 atoms): 971 to 2,256 s each on 4 vCPUs (AMD EPYC, Intel Xeon).", "relaxation of the sheet on the film with PET-MAD and D3, 16 runs (164 atoms): 318 to 765 s each on 4 vCPUs (AMD EPYC, Intel Xeon).", "r²SCAN+rVV10 relaxation of the stack in our DFT code, 16 runs (164 atoms): 89 to 148 s each on 16 vCPUs (AMD EPYC)."]}